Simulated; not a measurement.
{"series": "Ions by the loss of EtCp from M(EtCp)F, in the gas", "what_changes": "the central atom, M", "about": "These values are gathered from the members' own records, and the series may have further members that aren't given here. A pair of members is compared in the methods that have both. The methods disagree on it if two put it in opposite orders, each by more than any stated margin, and it's otherwise too close to tell if one is within that margin. Signs are counted likewise. A percentage is null where the mean size is within the margin. Agreement between methods doesn't show that they're right.", "quantities": [{"quantity": "the threshold at 0 K of dissociative attachment, with the electron on what is lost, in eV", "methods_and_checks": ["A threshold is the least energy that an electron has to bring for the parts at rest, with no barrier or resonance calculated, and a negative one means that the step gives out energy. Single points in PySCF, in a triple-zeta basis with diffuse functions (quadruple zeta for CCSD(T)), on ωB97X-D3(BJ) structures, with a shared spin–orbit shift and, unless the value is vertical, zero-point energy. A member may never have been made. Each ion has the lowest form that any start reached. Other isomers weren't searched for, and may lie lower. Thresholds of attachment aren't checked against measurements."], "members": [{"member": "e⁻ + Mg(EtCp)F → MgF + EtCp⁻", "ωB97M-V": 1.82, "PBE0-D3(BJ)": 1.72, "r²SCAN-D4": 1.7, "B2GP-PLYP-D3(BJ)": 1.73, "CCSD(T)": 1.8}, {"member": "e⁻ + Co(EtCp)F → CoF + EtCp⁻", "note": "The methods disagree on the spin of CoF: the quintet is lower in B2GP-PLYP-D3(BJ), by up to 0.10 eV. The relaxed CoF is taken as the triplet in every method. In ωB97M-V, CoF is a mixture of spins (⟨S²⟩ is 2.34, against 2.00 for a pure triplet), and no energy is corrected for that.", "ωB97M-V": 1.82, "PBE0-D3(BJ)": 1.9, "r²SCAN-D4": 1.96, "B2GP-PLYP-D3(BJ)": 1.96}, {"member": "e⁻ + Ni(EtCp)F → NiF + EtCp⁻", "note": "In r²SCAN-D4, NiF slid away from the electronic state that it started in.", "ωB97M-V": 1.84, "PBE0-D3(BJ)": 2.04, "r²SCAN-D4": 2.28, "B2GP-PLYP-D3(BJ)": 1.41}], "agreement": {"margin": 0.05, "all methods": {"on_each_member's_sign": {"agree": 3, "disagree": 0}, "on_each_pair's_order": {"agree": 0, "disagree": 2, "too_close_to_tell": 1}}, "PBE0-D3(BJ) against ωB97M-V": {"on_each_member's_sign": {"agree": 3, "disagree": 0}, "on_each_pair's_order": {"agree": 0, "disagree": 0, "too_close_to_tell": 3}, "mean_difference": 0.06, "mean_absolute_difference_as_percent_of_the_mean_size": 6.9, "mean_absolute_difference_in_changes_between_members_as_percent_of_their_mean_size": null}, "r²SCAN-D4 against ωB97M-V": {"on_each_member's_sign": {"agree": 3, "disagree": 0}, "on_each_pair's_order": {"agree": 0, "disagree": 0, "too_close_to_tell": 3}, "mean_difference": 0.153, "mean_absolute_difference_as_percent_of_the_mean_size": 12.8, "mean_absolute_difference_in_changes_between_members_as_percent_of_their_mean_size": null}, "B2GP-PLYP-D3(BJ) against ωB97M-V": {"on_each_member's_sign": {"agree": 3, "disagree": 0}, "on_each_pair's_order": {"agree": 0, "disagree": 0, "too_close_to_tell": 3}, "mean_difference": -0.127, "mean_absolute_difference_as_percent_of_the_mean_size": 12.0, "mean_absolute_difference_in_changes_between_members_as_percent_of_their_mean_size": null}}}, {"quantity": "the threshold at 0 K of dissociative ionisation, in eV", "methods_and_checks": ["A threshold is the least energy that an electron has to bring for the parts at rest, with no barrier or resonance calculated, and a negative one means that the step gives out energy. Single points in PySCF, in a triple-zeta basis with diffuse functions (quadruple zeta for CCSD(T)), on ωB97X-D3(BJ) structures, with a shared spin–orbit shift and, unless the value is vertical, zero-point energy. A member may never have been made. Each ion has the lowest form that any start reached. Other isomers weren't searched for, and may lie lower. The check that follows covers only the members that are marked as within it. On 16 measured thresholds of dissociative ionisation (of halomethanes, three hydrides and three carbonyls), ωB97M-V is off by a mean of 0.25 eV (2.1%), which passes the limit of 3% that was set beforehand, as do its trends."], "members": [{"member": "e⁻ + Mg(EtCp)F → MgF⁺ + EtCp + 2 e⁻", "ωB97M-V": 11.25, "PBE0-D3(BJ)": 11.31, "r²SCAN-D4": 11.17, "B2GP-PLYP-D3(BJ)": 11.36, "CCSD(T)": 11.33}, {"member": "e⁻ + Co(EtCp)F → CoF⁺ + EtCp + 2 e⁻", "ωB97M-V": 12.19, "PBE0-D3(BJ)": 12.14, "r²SCAN-D4": 12.33, "B2GP-PLYP-D3(BJ)": 12.16}, {"member": "e⁻ + Ni(EtCp)F → NiF⁺ + EtCp + 2 e⁻", "ωB97M-V": 12.73, "PBE0-D3(BJ)": 12.75, "r²SCAN-D4": 13.01, "B2GP-PLYP-D3(BJ)": 12.74}], "agreement": {"margin": 0.05, "all methods": {"on_each_member's_sign": {"agree": 3, "disagree": 0}, "on_each_pair's_order": {"agree": 3, "disagree": 0}}, "PBE0-D3(BJ) against ωB97M-V": {"on_each_member's_sign": {"agree": 3, "disagree": 0}, "on_each_pair's_order": {"agree": 3, "disagree": 0}, "mean_difference": 0.01, "mean_absolute_difference_as_percent_of_the_mean_size": 0.4, "mean_absolute_difference_in_changes_between_members_as_percent_of_their_mean_size": 7.4}, "r²SCAN-D4 against ωB97M-V": {"on_each_member's_sign": {"agree": 3, "disagree": 0}, "on_each_pair's_order": {"agree": 3, "disagree": 0}, "mean_difference": 0.113, "mean_absolute_difference_as_percent_of_the_mean_size": 1.4, "mean_absolute_difference_in_changes_between_members_as_percent_of_their_mean_size": 24.3}, "B2GP-PLYP-D3(BJ) against ωB97M-V": {"on_each_member's_sign": {"agree": 3, "disagree": 0}, "on_each_pair's_order": {"agree": 3, "disagree": 0}, "mean_difference": 0.03, "mean_absolute_difference_as_percent_of_the_mean_size": 0.4, "mean_absolute_difference_in_changes_between_members_as_percent_of_their_mean_size": 9.5}}}, {"quantity": "the threshold at 0 K of dissociative attachment, with the electron on what remains, in eV", "methods_and_checks": ["A threshold is the least energy that an electron has to bring for the parts at rest, with no barrier or resonance calculated, and a negative one means that the step gives out energy. Single points in PySCF, in a triple-zeta basis with diffuse functions (quadruple zeta for CCSD(T)), on ωB97X-D3(BJ) structures, with a shared spin–orbit shift and, unless the value is vertical, zero-point energy. A member may never have been made. Each ion has the lowest form that any start reached. Other isomers weren't searched for, and may lie lower. Thresholds of attachment aren't checked against measurements."], "members": [{"member": "e⁻ + Mg(EtCp)F → MgF⁻ + EtCp", "ωB97M-V": 2.08, "PBE0-D3(BJ)": 2.01, "r²SCAN-D4": 2.06, "B2GP-PLYP-D3(BJ)": 2.19, "CCSD(T)": 2.16}, {"member": "e⁻ + Co(EtCp)F → CoF⁻ + EtCp", "ωB97M-V": 2.07, "PBE0-D3(BJ)": 2.02, "r²SCAN-D4": 2.0, "B2GP-PLYP-D3(BJ)": 2.11}, {"member": "e⁻ + Ni(EtCp)F → NiF⁻ + EtCp", "note": "The methods disagree on the spin of NiF⁻: the singlet is lower in B2GP-PLYP-D3(BJ), by up to 0.20 eV. The relaxed NiF⁻ is taken as the triplet in every method. In ωB97M-V, NiF⁻ slid away from the electronic state that it started in.", "ωB97M-V": 2.08, "PBE0-D3(BJ)": 2.13, "r²SCAN-D4": 2.22, "B2GP-PLYP-D3(BJ)": 2.17}], "agreement": {"margin": 0.05, "all methods": {"on_each_member's_sign": {"agree": 3, "disagree": 0}, "on_each_pair's_order": {"agree": 0, "disagree": 0, "too_close_to_tell": 3}}, "PBE0-D3(BJ) against ωB97M-V": {"on_each_member's_sign": {"agree": 3, "disagree": 0}, "on_each_pair's_order": {"agree": 0, "disagree": 0, "too_close_to_tell": 3}, "mean_difference": -0.0233, "mean_absolute_difference_as_percent_of_the_mean_size": 2.7, "mean_absolute_difference_in_changes_between_members_as_percent_of_their_mean_size": null}, "r²SCAN-D4 against ωB97M-V": {"on_each_member's_sign": {"agree": 3, "disagree": 0}, "on_each_pair's_order": {"agree": 0, "disagree": 0, "too_close_to_tell": 3}, "mean_difference": 0.0167, "mean_absolute_difference_as_percent_of_the_mean_size": 3.7, "mean_absolute_difference_in_changes_between_members_as_percent_of_their_mean_size": null}, "B2GP-PLYP-D3(BJ) against ωB97M-V": {"on_each_member's_sign": {"agree": 3, "disagree": 0}, "on_each_pair's_order": {"agree": 0, "disagree": 0, "too_close_to_tell": 3}, "mean_difference": 0.08, "mean_absolute_difference_as_percent_of_the_mean_size": 3.9, "mean_absolute_difference_in_changes_between_members_as_percent_of_their_mean_size": null}}}]}